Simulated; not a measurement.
{"formula": "Fe4Rh2Ir3", "space_group": "C2/m", "property": "magnetic ground state among collinear orders", "method": {"name": "r²SCAN", "program": "dft", "known_error": "On metals of V to Ni other than oxides and halides in our tests, it told rightly whether a magnet has a net moment or is an antiferromagnet in 82 of 96, made strong magnets' net moments 14% too large on average, and gave moments to 13 of 22 that have no magnetic order. Its competing phases and elements may have used any of our builds. Put on one zero, their energies agreed within 0.13 meV per atom in nine of ten, but about one magnetic run in fifty ended in another state."}, "notes": ["The moments are spins alone, and a site's is that within a sphere whose radius is about 0.4 of its atom's shortest bond.", "A label such as Fe1 counts that element's sites, in the structure's order.", "The values with spin–orbit coupling rest on a further run, with no atom moved and the spins started along c. All the others leave it out.", "r²SCAN puts the magnetic metals Cr, Fe and Co too low in energy beside many of their compounds, so one that has been made can seem unstable, most of all where that element is among its competing phases.", "Plain r²SCAN's moments in the antiferromagnetic metals that we tested were about right where the measured ones are large, but 1 to 2 μB too high where those are about 2 μB or less. Plain r²SCAN also gives moments, small or large, to many metals that have no magnetic order."], "caution": "Some of these results are doubtful; see the notes after them.", "structure": {"cell": {"a": 8.142, "b": 3.836, "c": 7.901, "beta": 103.97}, "sites": [["Fe", "4i", 0.0063, 0, 0.3346], ["Fe", "4i", 0.3368, 0, 0.1099], ["Rh", "4i", 0.3286, 0, 0.779], ["Ir", "2a", 0, 0, 0], ["Ir", "4i", 0.3359, 0, 0.4397]], "relaxed_in": "r²SCAN", "starting_structure": "a calculated one from the Alexandria database"}, "values": {"magnetic_order": "antiferromagnetic", "kind_of_order_is_decided_in_this_method": true, "net_moment_μB_per_formula_unit": 0.0, "site_moments_μB": {"Fe1": [3.11, -3.11], "Fe2": [3.2, -3.2], "Ir2": [0.13, -0.13]}, "with_spin_orbit": {"sizes_of_spin_moments_μB": {"Fe": 3.14}}, "without_it_on_the_same_k_points": {"sizes_of_spin_moments_μB": {"Fe": 3.15}}, "list_of_orders": [{"order": "the ground state's order (spins opposed in none of the Fe1–Fe1 pairs at 2.61 Å, all of the Fe1–Fe2 pairs at 2.79 Å and all of the Fe2–Fe2 pairs at 2.81 Å)", "energy_meV_per_magnetic_atom": -88}, {"order": "spins opposed in all of the Fe1–Fe1 pairs at 2.61 Å, half of the Fe1–Fe2 pairs at 2.79 Å and half of the Fe2–Fe2 pairs at 2.81 Å", "energy_meV_per_magnetic_atom": -77}, {"order": "spins opposed in none of the Fe1–Fe1 pairs at 2.61 Å, half of the Fe1–Fe2 pairs at 2.79 Å and all of the Fe2–Fe2 pairs at 2.81 Å", "energy_meV_per_magnetic_atom": -55}, {"order": "parallel spins", "energy_meV_per_magnetic_atom": 0}]}, "ground_state": {"method": "r²SCAN", "program": "dft", "energy_above_hull_meV_per_atom": 76}, "notes_on_the_results": {"notes": ["By their coarse meshes of k-points, the list's energies can be several meV off.", "Spins are parallel out to 2.64 Å, and opposed in all of the Fe2–Fe2 pairs at 2.74 Å and in all of the Fe1–Fe2 pairs at 2.75 Å.", "This is the lowest state found from 28 collinear starts. The list's distances and energies, per Fe, are from rougher runs with fewer k-points, on the structure relaxed from parallel spins. With the two compared states relaxed and with the full k-points, this state lies 104 meV per Fe below parallel spins. The list leaves out further states, from −53 up."]}}